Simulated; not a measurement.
{"formula": "Bi3Te2Se", "space_group": "P-3m1", "property": "Bader charges", "method": {"name": "r²SCAN+rVV10, with Bader's analysis of the density", "program": "our DFT code", "known_error": "In our tests on over 100 crystals, our DFT code's and VASP's mean charges of an element differed by 0.01 e in the median, and by about 0.3 e at most, in perchlorates, where our DFT code's match a calculation with all the electrons."}, "notes": ["Sites are numbered by element in the order of the structure's list, and are given only where an element's atoms differ by 0.05 e or more.", "A Bader charge is not an oxidation state: in a salt it's usually smaller, and in an alloy it also counts how the atoms share the space.", "Our own script averages the atoms' charges, and gives any maximum of the density on a bond between two like atoms of a non-metal or metalloid to those atoms.", "Electrons between the atoms, as in an electride, count as an atom's unless the density has a maximum there.", "The values leave out spin–orbit coupling."], "caution": "The crystal's structure or ground state is in some doubt; see the notes after the results.", "values": {"mean_charges_e": {"Bi": 0.6, "Te": -0.46, "Se": -0.87}, "charges_of_unlike_sites_e": {"Bi1": 0.87, "Bi2": 0.86, "Bi3": 0.06}, "mean_basin_volumes_Å3": {"Bi": 29.6, "Te": 40.3, "Se": 30.7}}, "structure": {"cell": {"a": 4.346, "c": 24.463}, "sites": [["Bi", "2c", 0, 0, 0.133], ["Bi", "2d", "1/3", "2/3", 0.2818], ["Bi", "2d", "1/3", "2/3", 0.5345], ["Te", "2c", 0, 0, 0.3532], ["Te", "2d", "1/3", "2/3", 0.0623], ["Se", "2d", "1/3", "2/3", 0.7921]], "relaxed_in": "r²SCAN+rVV10", "starting_structure": "a calculated one from the Open Quantum Materials Database"}, "ground_state": {"method": "r²SCAN+rVV10", "program": "our DFT code", "energy_above_hull_meV_per_atom": 1, "magnetic_order": "none"}, "notes_on_the_results": {"notes": ["The remaining notes are on the crystal's structure and ground state.", "The ground state's bands, in r²SCAN+rVV10, touch or overlap only slightly, and that functional can close a real gap."]}, "run_times": {"this_property": ["Our DFT code, r²SCAN+rVV10 single point with Bader charges (12 atoms, 288 k-points): 13 s on 16 vCPUs (AMD EPYC)."]}}